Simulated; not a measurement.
{"formula": "ThSb", "space_group": "Fm-3m", "property": "Mössbauer parameters", "of": {"nucleus": "121Sb"}, "method": {"name": "r²SCAN+rVV10", "program": "dft", "known_error": "In our tests its isomer shifts missed 16 measured ones by 0.5 mm/s on average, and its quadrupole couplings missed 83 measured ones of various elements, three of them Sb's, by 10% in the median."}, "notes": ["The parameters are for atoms at rest. Velocities are for the γ ray of 37.13 keV.", "The isomer shift is against InSb, from the density at the nucleus by a straight line that is fitted to the measured shifts of 16 sites. In our tests that line put InSb itself at +0.47 mm/s, and not at zero. How well it ranks similar crystals hasn't been tested.", "The values leave out spin–orbit coupling."], "values": {"sites": {"Sb": {"isomer_shift_mm_per_s": 1.44, "quadrupole_coupling_mm_per_s": 0}}}, "structure": {"cell": {"a": 6.351}, "sites": [["Th", "4a", 0, 0, 0], ["Sb", "4b", 0.5, 0.5, 0.5]], "relaxed_in": "r²SCAN+rVV10", "starting_structure": "a measured one from the Crystallography Open Database"}, "ground_state": {"method": "r²SCAN+rVV10", "program": "dft", "energy_above_hull_meV_per_atom": 0, "magnetic_order": "none"}, "notes_on_the_results": {"notes": ["By Löwdin's projections, Sb's valence shell holds 1.48 s and 3.75 p electrons. These counts move charge from anions to cations, so they compare only between sites with like neighbours, and to about 0.03 electron. In a few test crystals an s electron was worth about −19 mm/s of shift, and a p electron +1."]}, "run_times": {"this_property": ["r²SCAN+rVV10 single point with electric field gradients, 2 runs (2 atoms): 5 s (18×18×18 k-mesh) and 10 s (25×25×25 k-mesh) on 4 vCPUs (AMD EPYC).", "r²SCAN+rVV10 single point (2 atoms, 15×15×15 k-mesh): 6 s on 4 vCPUs (AMD EPYC).", "Together these used 84 vCPU-seconds."]}}